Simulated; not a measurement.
{"formula": "CaBiS2F", "space_group": "P4/nmm", "property": "relaxed structure and formation energy", "method": {"name": "r²SCAN+rVV10", "program": "dft", "known_error": "On layered crystals in our tests, it missed measured formation enthalpies by 0.08 eV per atom and volumes by 1.9% on average. Its competing phases and elements may have used any of our builds. Put on one zero, their energies agreed within 0.13 meV per atom in nine of ten, but about one magnetic run in fifty ended in another state."}, "notes": ["A learned potential took the relaxation's first steps, and DFT finished it. No distortion of lower symmetry was looked for, except any that an order of spins or orbitals brings, so the crystal may be unstable against one.", "The values with spin–orbit coupling rest on a further run, with no atom moved. All the others leave it out. In our tests on four compounds of Pb, formation energies lay 0.12 eV per atom below measured enthalpies on average without the coupling, and 0.03 below with it.", "The hull is built from a list of measured and predicted phases of these elements, in the same method. Most of those were relaxed by a learned potential and then loosely by DFT, which in a few left the potential's cell as it was.", "Without spin–orbit coupling, which lowers free atoms of Tl, Pb, Bi and Po, the cohesive energy is too high.", "A label such as S1 counts that element's sites, in the structure's order.", "Our list of phases has no other structure of this formula, so none was compared.", "Its two gaps alone don't show whether spin–orbit coupling has inverted the bands.", "Without spin–orbit coupling, the gap in r²SCAN+rVV10 of a compound of Pb, Bi or Po can be far wider than the real one, as it is in PbTe and Bi₂Te₃.", "With spin–orbit coupling a gap in r²SCAN+rVV10 is usually too narrow, unless the bands are inverted, so it needn't be nearer the real one than the gap without."], "structure": {"origin_choice": 2, "cell": {"a": 3.93, "c": 13.745}, "sites": [["Ca", "2c", 0.25, 0.25, 0.0945], ["Bi", "2c", 0.25, 0.25, 0.6371], ["S", "2c", 0.25, 0.25, 0.3905], ["S", "2c", 0.25, 0.25, 0.8187], ["F", "2a", 0.75, 0.25, 0]], "relaxed_in": "r²SCAN+rVV10", "before_relaxation": {"source": "a calculated one from the Alexandria database", "space_group": "P4/nmm", "origin_choice": 2, "cell": {"a": 3.961, "c": 14.051}, "sites": [["Ca", "2c", 0.25, 0.25, 0.095], ["Bi", "2c", 0.25, 0.25, 0.6379], ["S", "2c", 0.25, 0.25, 0.3928], ["S", "2c", 0.25, 0.25, 0.8177], ["F", "2a", 0.75, 0.25, 0]]}}, "values": {"formation_energy_eV_per_atom": -1.985, "energy_above_hull_meV_per_atom": 26, "cohesive_energy_eV_per_atom": 4.35, "band_gap_eV": 0.91, "gap_is_direct": true, "least_direct_gap_eV": 0.91, "density_g_per_cm3": 5.2, "volume_Å3_per_atom": 21.22, "magnetic_order": "none", "formation_energy_with_spin_orbit_eV_per_atom": -1.928, "band_gap_with_spin_orbit_eV": 0.37, "least_direct_gap_with_spin_orbit_eV": 0.37, "dimensions_of_bonding": 2, "is_polar": false, "nearest_neighbours_Å": {"Ca–F": 2.36, "Bi–S": 2.5}, "neighbours": {"Ca": "4 F at 2.36 Å and 4 S at 3.02 Å", "Bi": "6 S (1 at 2.50, 4 at 2.80 and 1 at 3.39 Å) [BiS₅ square pyramid]", "S1": "5 Bi (4 at 2.80 and 1 at 3.39 Å)", "S2": "1 Bi at 2.50 Å and 4 Ca at 3.02 Å", "F": "4 Ca at 2.36 Å"}, "shortest_distances_of_other_pairs_Å": {"Ca–Ca": 3.8, "Bi–Bi": 3.93}, "lowest_mixture_of_other_formulas": [{"formula": "Bi2S3", "space_group": "Pnma", "share_of_atoms": 0.5, "formation_energy_eV_per_atom": -0.454, "structure_is_from": "the Materials Project"}, {"formula": "CaF2", "space_group": "Fm-3m", "share_of_atoms": 0.3, "formation_energy_eV_per_atom": -4.289, "structure_is_from": "the Materials Project"}, {"formula": "CaS", "space_group": "Fm-3m", "share_of_atoms": 0.2, "formation_energy_eV_per_atom": -2.485, "structure_is_from": "the Materials Project"}], "energy_above_that_mixture_meV_per_atom": 26}, "notes_on_the_results": {"notes": ["Through its 4 S and 4 F, Ca shares faces with 4 Ca, edges with 4 Ca, and corners with 4 Ca and 4 Bi. Through its 6 S, Bi shares edges with 8 Bi, and corners with 4 Ca and 4 Bi (Bi–S–Bi 164°).", "The strongest bonds, judged by their lengths, form layers, and the shortest contact between those is Bi–S at 3.39 Å.", "The formation energy is relative to fcc Ca, rhombohedral Bi, orthorhombic S₈ and F₂ molecules.", "No moments survive from a start with parallel spins.", "The band gap is direct, at a point near k = (0.48, 0, 0). Here k is in the reciprocal axes of the conventional cell."]}, "run_times": {"relaxation_and_ground_state": ["The learned potential PET-MAD, first guess at the structure, which DFT may not use (10 atoms): 14 s on 4 vCPUs (AMD EPYC).", "r²SCAN+rVV10 single point, 2 runs (10 atoms): 9 s (32 k-points) and 10 s (50 k-points, spin-polarised) on 4 vCPUs (AMD EPYC).", "r²SCAN+rVV10 relaxation (10 atoms, 50 k-points, 7 steps): 11 s on 4 vCPUs (AMD EPYC).", "r²SCAN+rVV10 relaxation (10 atoms, 196 k-points, 5 steps): 7 s on 16 vCPUs (AMD EPYC).", "r²SCAN+rVV10 single point with band energies, 5 runs (10 atoms, 50 k-points): from 8 s (bands at 4 k-points) to 12 s (bands at 41 k-points) on 4 vCPUs (AMD EPYC), summing to 48 s.", "r²SCAN+rVV10+SOC single point with band energies, 2 runs (10 atoms, 32 k-points): 6 s (bands at 9 k-points) and 8 s (with a search for the band edges over many further k-points) on 16 vCPUs (AMD EPYC).", "Together these used 12 vCPU-minutes."]}}